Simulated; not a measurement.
{"material": "amorphous B₅₄N₄₆ at 2.716 g/cm³", "nominal_atomic_percent": {"B": 54.0, "N": 46.0}, "how_its_cells_were_made": "Learned potentials (NEPs) cooled 6 melts of about 100 atoms (starting temperature 4500 to 5200 K) at 39 to 180 K/ps, at the stated density. Of several coolings of each, the amorphous one of lowest energy was annealed by the learned potential PET-MAD. The amorphous ones were 4 from NEP89. VASP, in r²SCAN+rVV10 without spin, then relaxed each glass's atoms at 0 K. Springs hindered gas molecules from forming while it was hot. The density is an input. So fast a quench leaves far more dangling bonds than a real film has, and the composition may really crystallise or unmix.", "cells": 4, "density": {"method": "It's an input.", "g_per_cm3": 2.72}, "pressure": {"method": "The static pressure at that density, in r²SCAN+rVV10 by our DFT code.", "known_error": "It was within 1.5 GPa of VASP's in 19 films. It depends on the quench, and isn't a prediction of a deposited film's stress.", "gpa": -2.3}, "thermal_conductivity": {"method": "Calculated by the harmonic theory of Allen and Feldman, in r²SCAN+rVV10 without spin, by our plane-wave PAW DFT code. That relaxed each cell's atoms again at its volume, to 0.003 eV/Å, and found its force constants by perturbation theory, at 500 eV and the k-point (¼, ¼, ¼). They were interpolated to 4×4×4 wavevectors, with the long-ranged forces of the Born charges. A mode's diffusivity sums its couplings to the others by the heat flux, and we gave that sum's delta function a Gaussian's standard deviation of 2.4 meV, which is four spacings of the lower half of the modes. The modes have Bose–Einstein statistics, and the structure is frozen at every temperature. Anharmonicity, the long free paths of sound waves, any electrons' heat and a film's interfaces are left out.", "known_error": "It failed its check, and can read far too low. For 17 films of silicon nitride, silicon and carbon at room temperature, it gave a median 0.7 of the measured value, and 0.4 to 1.0 for eight in ten. It told them apart no better than one constant does. Hydrogenated silicon came out at a third of the measured value, and a bulk diamond-like carbon at under a tenth. Three carbon films read 0.8 to 1.5 at room temperature, and 0.4 to 0.9 at 100 K.", "numerical_tests": "In tests on ten networks' cells, more k-points moved the value at 300 K by 1% or less, and the Born charges' forces by up to 3%. Twice the atoms raised silicon's by 11%. VASP's force constants, with our own sum, agreed within about 1% in one cell.", "cautions": ["Some of these results are doubtful; see the notes after them."], "at_300_k_w_per_m_k": 1.88, "its_standard_error_over_the_cells": 0.03, "by_cell_at_300_k_w_per_m_k": {"1": 1.83, "2": 1.88, "3": 1.85, "4": 1.95}, "thermal_diffusivity_at_300_k_mm2_per_s": 0.813, "by_temperature_w_per_m_k": {"100 K": 0.444, "150 K": 0.829, "200 K": 1.22, "250 K": 1.58, "300 K": 1.88, "400 K": 2.33, "500 K": 2.63, "600 K": 2.83}, "notes_on_the_results": {"cautions": ["In every cell, halving or doubling the Gaussian changes the value at 100 K by 28 to 32%."]}}, "minimum_thermal_conductivity": {"method": "Cahill and Pohl's formula, for comparison, with the speeds of sound from Voigt's averages of VASP's r²SCAN+rVV10 elastic constants. For those a learned potential proposed how the ions follow a strain.", "known_error": "For 17 films, the value at 300 K was a median 0.75 of the measured one, and 0.55 to 1.5 for eight in ten. It told them apart no better than one constant does.", "longitudinal_and_transverse_speeds_km_per_s": [12.6, 7.6], "at_300_k_w_per_m_k": 1.9, "at_high_temperature_w_per_m_k": 4.0}, "thermodynamics": {"method": "Our harmonic sums over the same r²SCAN+rVV10 modes of our DFT code, at constant volume.", "known_error": "They weren't checked against measurements. They leave out anharmonicity, expansion, the glass transition and the configurational entropy.", "heat_capacity_j_per_g_k": {"100 K": 0.12, "150 K": 0.285, "200 K": 0.477, "250 K": 0.67, "300 K": 0.85, "400 K": 1.15, "500 K": 1.36, "600 K": 1.52}, "vibrational_entropy_at_300_k_j_per_k_and_mole_of_atoms": 6.11, "zero_point_energy_mev_per_atom": 143.0}, "vibrations": {"method": "Our sums over the same harmonic r²SCAN+rVV10 modes and Allen–Feldman diffusivities of our DFT code, with the cells pooled. A participation ratio is 1 where all atoms share a mode's energy equally.", "known_error": "They weren't checked against measurements. In four cells of various glasses, VASP's wavenumbers agreed within about 5 cm⁻¹ (root mean square). So small a cell describes the lowest band poorly, and overstates a localised mode's participation ratio.", "columns": ["per cent of the modes", "their mean diffusivity in mm²/s", "per cent of the conductivity at 300 K", "their mean participation ratio at Γ", "per cent of the infrared intensity at Γ, by the Born charges of every cell"], "by_wavenumber_per_cm": {"0 to 100": [0.3, 4.903, 3.8, 0.03, 0.1], "100 to 200": [2.2, 2.031, 12.5, 0.33, 0.5], "200 to 300": [5.5, 0.996, 14.3, 0.42, 1.2], "300 to 400": [7.5, 0.835, 14.7, 0.45, 1.2], "400 to 500": [8.9, 0.771, 13.8, 0.5, 1.5], "500 to 600": [10.7, 0.749, 13.6, 0.53, 2.6], "600 to 700": [11.5, 0.721, 11.5, 0.51, 4.6], "700 to 800": [9.9, 0.659, 7.3, 0.48, 5.7], "800 to 900": [8.1, 0.546, 3.8, 0.4, 8.0], "900 to 1000": [8.2, 0.419, 2.3, 0.38, 10.3], "1000 to 1100": [7.6, 0.319, 1.2, 0.34, 16.3], "1100 to 1200": [6.8, 0.276, 0.7, 0.3, 15.7], "1200 to 1300": [5.7, 0.263, 0.4, 0.24, 13.2], "1300 to 1400": [4.4, 0.24, 0.2, 0.18, 10.9], "1400 to 1500": [2.0, 0.239, 0.1, 0.12, 6.8], "1500 to 1600": [0.6, 0.084, 0.0, 0.05, 1.4]}}, "dielectric_response": {"method": "Perturbation theory in r²SCAN+rVV10 by our DFT code, on a shifted 2×2×2 mesh, with the ions' part from the harmonic modes at Γ. One soft mode can dominate that part in a cell, so these are medians over every cell.", "known_error": "These weren't checked against measurements, and defect levels in a quenched cell's gap can inflate them. In 16 cells the electronic constant was a median 7% above that of a method in VASP, and the static one 11%.", "electronic_dielectric_constant": 5.58, "static_dielectric_constant": 9.66, "mean_born_charges_e": {"B": 1.89, "N": -2.22}}, "notes_on_the_results": {"remarks": ["2 of the 6 melts ended with crystallites or stacked layers, and are left out."]}, "run_times": ["r²SCAN+rVV10 relaxation, perturbation theory with a field and Allen–Feldman sums in our DFT code, 4 runs (100 atoms): 366 to 417 s each on 16 vCPUs (AMD EPYC)."]}